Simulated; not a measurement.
{"formula": "ScNb2Mn9", "space_group": "C2/m", "property": "altermagnetism and spin splitting", "method": {"name": "r²SCAN", "program": "dft", "known_error": "Its classing of a given order agreed with a second analysis for all 137 antiferromagnets in our tests, so it is as sure as the calculated order and structure."}, "notes": ["The remaining notes are on the crystal's structure and ground state.", "r²SCAN can give a metal moments that are too large, or that the real one lacks, and can choose the wrong order.", "r²SCAN's large moments on Mn made several metals' volumes over 5% too large in our tests."], "values": {"is_altermagnet": false, "largest_spin_moment_within_a_sphere_μB": 3.41}, "structure": {"cell": {"a": 8.708, "b": 5.111, "c": 8.675, "beta": 110.2}, "sites": [["Sc", "2a", 0, 0, 0], ["Nb", "4i", 0.1295, 0, 0.4255], ["Mn", "2d", 0, 0.5, 0.5], ["Mn", "4i", 0.3367, 0, 0.0111], ["Mn", "4i", 0.407, 0, 0.733], ["Mn", "8j", 0.1729, 0.2476, 0.7446]], "relaxed_in": "r²SCAN", "starting_structure": "a calculated one from the Alexandria database"}, "ground_state": {"method": "r²SCAN", "program": "dft", "energy_above_hull_meV_per_atom": 69, "magnetic_order": "antiferromagnetic"}, "notes_on_the_results": {"notes": ["In the calculated order, spins are opposed in all of the Mn1–Mn3 pairs at 2.42 Å and in all of the Mn3–Mn4 pairs at 2.43 Å. An element's sites are numbered as they come in the structure. The real crystal's pattern can be another.", "It isn't an altermagnet, since a translation takes one spin's atoms to the other's, which makes the two spins' bands the same at every k-point. None of the orders that were searched is one.", "The remaining notes are on the crystal's structure and ground state.", "The crystal's relaxation began in space group R-3m with 12 atoms in the primitive cell, and didn't keep that symmetry."]}}